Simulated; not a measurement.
{"material": "amorphous SiO₂/largely crystalline HfO₂ with an oxide layer of 50% Tb and 50% W", "family": "dipole layers between amorphous silica and largely crystalline hafnia", "design": {"dopant": "W", "codopant": "Tb", "share": 50}, "added_cations_1e14_per_cm2": {"Tb": 3.63, "W": 3.63}, "method": "Learned potentials made this structure. NEP89 quenched the two films, and PET-MAD relaxed them, and then, with every mass set to 25 u, melted the middle of the stack at 5000 K, held it at 3200 K for 4.5 ps, cooled it to 1400 K in 9 ps and then to 100 K, and relaxed it. r²SCAN in our DFT code at 500 eV (PAW, Γ point, dipole correction) then relaxed it for up to 12 steps, towards 0.12 eV/Å. Atoms tagged 0 stayed where the potentials put them, and those tagged 2 moved as one body. The undoped stacks' and crystalline oxides' values were calculated beforehand in our DFT code, with the same PAW files. A threshold shift is the vacuum step of a blank, which is the same stack with a layer of HfO₂, less this stack's. The learned potential is poor for open 4f shells, so it melted Y in place of Tb, and only the DFT relaxation tells the two apart. There Tb is trivalent, with its 4f electrons held in the core, so their levels are left out of the gap.", "check_against_measurements": "This method missed its check: for six elements, differences between mean shifts were 0.32 V off, where 0.25 was allowed and predicting no change gives 0.44. That supports a large change's direction, and not its size. The other quantities are unchecked. No measured shift was compared for Tb. No measured shift was compared for W.", "limits": "There is no silicon channel, gate metal or fixed charge, and the layer was put at the interface by hand. The potentials have no explicit long-range electrostatics. PET-MAD's energies favour large dipoles more than r²SCAN's do, so it probably exaggerates differences between layers. The slab's free faces can set its gap. The melt's height is fixed by an assumed volume for each oxide, which the added thickness mostly repeats.", "note": "This is one small glass. Its step scatters from glass to glass by 0.6 to 1.2 V, depending on the layer, so only the mean of many is a prediction. A state's shares are as our DFT code divides it among the atoms, and another division would give other shares.", "caution": "Some of these results are doubtful; see the notes after them.", "zero_of_the_shifts": "The blank only adds HfO₂ to HfO₂, which should shift nothing, yet its vacuum step lies 0.26 ± 0.05 V from that of the stack with no layer, for an unknown cause. So the zero of these shifts is unsure by about that much, and those from the blank were mostly more negative than the measured ones. This layer's mean shift is negative from the blank and positive from the stack with no layer, so the calculation doesn't show which way it moves a threshold.", "threshold_shift_of_all_cells_V": {"mean": -0.208, "standard_error": 0.063, "cells": 125, "mean_from_the_stack_with_no_layer": 0.048}, "r2SCAN": {"vacuum_step_hafnia_less_silica_eV": -0.25, "slab_gap_eV": 2.826, "highest_filled_state_shares": {"O": 0.95, "Si": 0.0, "Hf": 0.05, "Tb": 0.0, "W": 0.0}, "lowest_empty_state_shares": {"O": 0.39, "Si": 0.0, "Hf": 0.04, "Tb": 0.03, "W": 0.54}, "threshold_shift_V": -1.377, "largest_force_left_eV_per_angstrom": 0.147, "dopants": {"Tb": {"effective_coordination_number": 5.49, "oxygen_bond_angstrom": 2.267, "share_of_its_oxygens_on_Si": 0.32, "share_of_its_oxygens_on_Hf": 0.37}, "W": {"effective_coordination_number": 4.34, "oxygen_bond_angstrom": 1.812, "share_of_its_oxygens_on_Si": 0.06, "share_of_its_oxygens_on_Hf": 0.53}}, "Si_O_Si_bridges": 45, "oxygens_on_one_Si": 6, "O_O_bonds": 0}, "structure_from_the_learned_potentials": {"cell_angstrom": [10.5, 10.5, 30.0], "elements": "O O O Si O Si Si Si O O O O O O Si O Si Si O O O O O O Si O Si O O Si Si Si O Si O O O Si Si O O O O O O O O Si O O O Si O Si O O O O O O Si O Si O Si O Si O Si O Si O O O O O O O Hf O O O O O O Hf Hf Hf O Hf O Hf O O Hf O O O O O O O O O O Hf O O Hf O O O O Hf O Hf Hf O O O O Hf O Hf O O Hf O O O Hf Hf O O Hf Hf Hf Hf O Hf Hf O O Hf Tb W W O O O O O O Tb Tb Tb W O W O O O O O O O O O O O", "tags": "10100011111111100111100011000101010111110011101110101110000000100111000011211211212212221111122212121121122211221111222221211221111121222221222111111111111111111111111111", "positions_angstrom": [[5.678, 7.656, 11.503], [4.009, 0.845, 5.729], [2.412, 9.994, 12.545], [4.506, 9.771, 5.844], [3.148, 3.468, 6.196], [2.521, 4.906, 6.793], [3.365, 4.98, 9.746], [9.155, 2.971, 9.242], [7.832, 0.947, 10.663], [10.002, 5.852, 10.943], [1.588, 2.049, 12.109], [0.077, 9.063, 13.466], [2.06, 5.684, 10.373], [10.463, 2.519, 10.097], [6.53, 1.529, 11.485], [4.399, 2.02, 8.089], [7.486, 9.611, 6.035], [4.168, 2.119, 9.731], [6.003, 0.367, 12.486], [3.491, 0.949, 10.669], [8.151, 9.326, 12.126], [7.993, 0.663, 5.894], [10.472, 0.589, 6.279], [8.596, 8.468, 5.621], [7.725, 9.819, 10.54], [7.407, 6.165, 10.232], [9.773, 7.464, 6.177], [3.448, 8.718, 5.133], [9.188, 4.302, 8.306], [2.846, 1.031, 12.182], [3.411, 1.947, 6.792], [8.482, 5.249, 10.968], [0.634, 7.739, 5.288], [0.076, 2.004, 11.622], [2.069, 1.305, 7.45], [8.95, 0.509, 14.133], [1.521, 7.287, 12.311], [9.444, 10.07, 12.921], [0.924, 6.664, 10.936], [8.274, 3.696, 10.425], [2.666, 6.396, 6.085], [0.243, 10.16, 8.674], [8.767, 8.944, 9.711], [3.252, 3.404, 10.051], [3.702, 1.818, 13.36], [9.349, 5.873, 6.104], [6.236, 9.705, 9.838], [1.632, 8.682, 13.163], [0.728, 7.987, 10.042], [8.902, 1.745, 8.172], [5.632, 2.281, 10.394], [9.834, 4.478, 6.818], [4.774, 5.5, 10.314], [8.28, 3.554, 13.122], [10.138, 0.452, 11.75], [1.863, 9.152, 6.973], [10.144, 7.732, 7.754], [6.03, 9.548, 5.262], [9.42, 3.087, 6.013], [0.948, 4.583, 6.967], [9.185, 1.55, 6.572], [3.348, 5.159, 8.15], [5.858, 6.708, 10.25], [7.209, 9.273, 7.598], [2.166, 7.961, 5.859], [8.147, 5.056, 12.564], [10.204, 8.695, 9.042], [4.535, 5.51, 18.766], [1.078, 0.036, 7.334], [4.611, 9.432, 7.442], [5.838, 8.989, 8.396], [5.655, 7.423, 8.785], [2.377, 1.998, 19.17], [0.365, 7.651, 21.185], [1.629, 4.297, 24.815], [8.006, 4.257, 18.315], [1.968, 9.624, 19.684], [4.068, 0.788, 24.865], [5.295, 9.424, 17.137], [0.407, 0.931, 21.147], [1.664, 2.55, 22.858], [1.453, 7.048, 18.518], [1.628, 0.797, 24.811], [6.881, 7.791, 24.816], [4.982, 8.77, 19.155], [5.506, 4.291, 23.342], [0.257, 4.294, 23.339], [8.174, 6.04, 24.439], [2.892, 4.195, 20.666], [1.624, 0.456, 18.158], [5.562, 4.263, 21.22], [1.404, 5.977, 20.507], [10.215, 4.235, 16.628], [4.071, 4.29, 24.866], [5.505, 0.789, 23.343], [9.318, 0.793, 24.867], [6.705, 10.34, 18.346], [1.666, 9.542, 22.857], [3.29, 10.145, 17.414], [9.321, 4.292, 24.865], [5.702, 7.866, 21.315], [7.966, 7.701, 14.475], [9.637, 2.545, 23.049], [3.694, 3.484, 16.758], [3.982, 7.718, 16.949], [8.172, 9.54, 24.441], [9.642, 9.545, 23.052], [4.389, 2.54, 23.052], [6.474, 9.515, 20.434], [7.022, 6.413, 19.742], [6.916, 6.042, 22.856], [9.64, 6.042, 23.046], [6.968, 5.415, 16.052], [6.656, 2.573, 20.649], [1.549, 4.552, 18.578], [3.673, 3.741, 18.769], [8.171, 2.542, 24.442], [4.39, 9.539, 23.049], [6.917, 9.536, 22.858], [6.88, 4.294, 24.812], [1.63, 7.791, 24.809], [8.607, 0.607, 18.266], [1.666, 6.039, 22.853], [10.475, 9.517, 20.552], [1.816, 2.445, 15.156], [4.391, 6.04, 23.049], [0.254, 0.795, 23.342], [3.17, 7.007, 20.512], [5.811, 0.791, 21.131], [9.984, 5.905, 19.321], [3.088, 8.198, 18.827], [1.472, 2.711, 20.856], [9.322, 7.79, 24.862], [8.229, 1.86, 19.659], [0.257, 7.791, 23.337], [5.509, 7.789, 23.342], [2.921, 6.039, 24.438], [2.92, 2.541, 24.44], [4.07, 7.789, 24.866], [5.04, 6.1, 20.599], [2.922, 9.538, 24.44], [6.914, 2.54, 22.859], [6.877, 0.79, 24.812], [3.504, 6.811, 15.243], [6.827, 1.167, 14.509], [3.494, 3.029, 14.905], [7.856, 6.938, 16.06], [10.306, 9.896, 18.583], [7.058, 2.609, 12.594], [0.353, 4.276, 21.187], [9.521, 6.77, 16.799], [8.177, 4.11, 21.041], [1.742, 5.899, 16.1], [6.135, 8.582, 13.315], [9.998, 2.3, 15.471], [6.515, 3.394, 16.907], [0.588, 5.588, 17.377], [5.328, 2.559, 15.208], [8.346, 5.237, 19.711], [5.18, 7.078, 14.442], [5.82, 9.916, 15.281], [9.756, 2.918, 12.726], [3.441, 4.697, 14.336], [8.16, 3.346, 14.702], [7.89, 1.634, 16.624], [6.919, 8.023, 17.083], [5.507, 2.837, 18.908], [2.443, 8.258, 14.478], [8.457, 9.566, 20.245], [0.037, 1.392, 17.295]]}, "structure_after_r2SCAN": {"cell_angstrom": [10.5, 10.5, 30.0], "elements": "O O O Si O Si Si Si O O O O O O Si O Si Si O O O O O O Si O Si O O Si Si Si O Si O O O Si Si O O O O O O O O Si O O O Si O Si O O O O O O Si O Si O Si O Si O Si O Si O O O O O O O Hf O O O O O O Hf Hf Hf O Hf O Hf O O Hf O O O O O O O O O O Hf O O Hf O O O O Hf O Hf Hf O O O O Hf O Hf O O Hf O O O Hf Hf O O Hf Hf Hf Hf O Hf Hf O O Hf Tb W W O O O O O O Tb Tb Tb W O W O O O O O O O O O O O", "tags": "10100011111111100111100011000101010111110011101110101110000000100111000011211211212212221111122212121121122211221111222221211221111121222221222111111111111111111111111111", "positions_angstrom": [[5.55, 7.657, 11.465], [4.009, 0.845, 5.729], [2.272, 9.854, 12.495], [4.506, 9.771, 5.844], [3.148, 3.468, 6.196], [2.521, 4.906, 6.793], [3.309, 4.945, 9.742], [9.113, 2.972, 9.239], [7.742, 0.902, 10.715], [9.923, 5.784, 10.942], [1.491, 1.931, 12.066], [-0.094, 8.956, 13.441], [1.982, 5.642, 10.336], [10.386, 2.479, 10.113], [6.421, 1.449, 11.528], [4.399, 2.02, 8.089], [7.486, 9.611, 6.035], [4.095, 2.069, 9.731], [5.873, 0.271, 12.49], [3.384, 0.872, 10.62], [8.025, 9.221, 12.12], [7.993, 0.663, 5.894], [10.472, 0.589, 6.279], [8.596, 8.468, 5.621], [7.657, 9.777, 10.563], [7.334, 6.144, 10.283], [9.773, 7.464, 6.177], [3.448, 8.718, 5.133], [9.188, 4.302, 8.306], [2.725, 0.89, 12.134], [3.411, 1.947, 6.792], [8.399, 5.193, 10.99], [0.634, 7.739, 5.288], [-0.033, 1.912, 11.621], [2.069, 1.305, 7.45], [8.741, 0.382, 14.136], [1.417, 7.176, 12.334], [9.286, 9.985, 12.921], [0.839, 6.6, 10.931], [8.179, 3.667, 10.384], [2.666, 6.396, 6.085], [0.243, 10.16, 8.674], [8.733, 8.963, 9.705], [3.183, 3.365, 10.031], [3.572, 1.619, 13.346], [9.349, 5.873, 6.104], [6.186, 9.696, 9.831], [1.466, 8.586, 13.174], [0.653, 7.951, 10.07], [8.902, 1.745, 8.172], [5.532, 2.218, 10.44], [9.834, 4.478, 6.818], [4.714, 5.47, 10.31], [8.179, 3.455, 13.143], [10.014, 0.366, 11.765], [1.863, 9.152, 6.973], [10.144, 7.732, 7.754], [6.03, 9.548, 5.262], [9.42, 3.087, 6.013], [0.948, 4.583, 6.967], [9.185, 1.55, 6.572], [3.348, 5.159, 8.15], [5.789, 6.688, 10.246], [7.209, 9.273, 7.598], [2.166, 7.961, 5.859], [8.067, 4.958, 12.572], [10.173, 8.699, 9.052], [4.477, 4.808, 18.704], [1.078, 0.036, 7.334], [4.611, 9.432, 7.442], [5.838, 8.989, 8.396], [5.655, 7.423, 8.785], [1.764, 1.612, 19.07], [0.059, 7.169, 21.216], [1.218, 3.794, 24.858], [7.657, 3.91, 18.281], [1.549, 9.22, 19.69], [3.657, 0.285, 24.908], [4.971, 9.068, 17.153], [-0.042, 0.429, 21.226], [1.253, 2.048, 22.902], [0.943, 6.978, 18.253], [1.217, 0.294, 24.855], [6.47, 7.289, 24.859], [4.622, 8.366, 19.153], [5.095, 3.789, 23.385], [-0.154, 3.791, 23.383], [7.763, 5.538, 24.483], [2.486, 3.609, 20.701], [1.155, -0.028, 18.115], [5.173, 3.791, 21.259], [1.045, 5.474, 20.614], [10.094, 3.822, 16.91], [3.66, 3.787, 24.909], [5.094, 0.287, 23.386], [8.908, 0.29, 24.911], [6.422, 9.881, 18.369], [1.255, 9.039, 22.901], [2.899, 9.72, 17.449], [8.91, 3.789, 24.909], [5.248, 7.374, 21.34], [7.625, 7.353, 14.437], [9.226, 2.042, 23.093], [3.363, 3.018, 16.773], [3.669, 7.313, 16.944], [7.761, 9.037, 24.484], [9.231, 9.042, 23.095], [3.978, 2.037, 23.096], [6.115, 8.999, 20.508], [6.756, 6.019, 19.8], [6.505, 5.54, 22.9], [9.229, 5.54, 23.09], [6.478, 5.087, 15.982], [6.236, 2.077, 20.694], [1.484, 4.548, 18.576], [3.206, 3.255, 18.819], [7.76, 2.039, 24.486], [3.98, 9.036, 23.093], [6.506, 9.034, 22.902], [6.469, 3.791, 24.856], [1.219, 7.288, 24.852], [8.182, 0.336, 18.148], [1.256, 5.536, 22.897], [10.038, 9.028, 20.59], [1.576, 2.188, 15.022], [3.98, 5.537, 23.093], [-0.156, 0.293, 23.386], [2.833, 6.406, 20.291], [5.444, 0.286, 21.188], [9.724, 5.461, 19.372], [2.71, 7.845, 18.803], [1.032, 2.164, 20.909], [8.911, 7.288, 24.905], [7.825, 1.409, 19.682], [-0.153, 7.288, 23.381], [5.098, 7.287, 23.386], [2.511, 5.536, 24.481], [2.51, 2.039, 24.484], [3.66, 7.286, 24.909], [4.769, 5.603, 20.53], [2.511, 9.036, 24.483], [6.503, 2.038, 22.903], [6.467, 0.288, 24.856], [3.166, 6.607, 15.172], [6.61, 1.077, 14.591], [3.258, 2.81, 14.879], [7.456, 6.547, 15.999], [9.797, 9.582, 18.677], [6.935, 2.536, 12.628], [-0.04, 3.758, 21.207], [9.106, 6.306, 16.759], [7.784, 3.657, 21.007], [1.312, 5.662, 15.907], [5.925, 8.483, 13.357], [9.859, 2.148, 15.458], [5.897, 3.2, 17.13], [0.324, 5.406, 17.333], [5.11, 2.526, 15.157], [8.056, 4.807, 19.719], [4.806, 6.964, 14.338], [5.559, 9.776, 15.365], [9.643, 2.816, 12.708], [3.173, 4.497, 14.38], [8.097, 3.256, 14.713], [7.4, 1.486, 16.681], [6.544, 7.651, 17.02], [5.004, 2.228, 19.028], [2.182, 8.186, 14.547], [8.061, 8.848, 20.461], [-0.374, 0.822, 17.084]]}, "notes_on_the_results": {"known_limit": "Where our DFT code holds a lanthanide's 4f shell in the core, it uses pslibrary's PAW files with an added f projector. That projector was set by agreement with VASP, so a repeat in VASP isn't wholly independent. "}, "run_times": ["melt and quench of 2 cells with the learned potential PET-MAD, 64 runs (170 atoms): 2,822 to 5,839 s each on 4 vCPUs (AMD EPYC, Intel Xeon).", "r²SCAN relaxation in our DFT code, 128 runs (170 atoms): 163 to 1,241 s each on 16 vCPUs (AMD EPYC, Intel Xeon).", "HSE06 single point in our DFT code, 3 runs (170 atoms): 606 to 1,069 s each on 16 vCPUs (AMD EPYC, Intel Xeon)."]}